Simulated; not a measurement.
{"material": "Fm-3m YSe(100) on Immm V₃B₄(110)", "family": "joints between two conductors", "design": {"substrate": "V3B4", "film": "YSe", "fit": 1}, "method": "One abrupt interface between two stoichiometric slabs in vacuum, at 0 K, with the film strained to the substrate. Indices are on the axes of each space group's standard setting. Each crystal was relaxed beforehand in r²SCAN+rVV10 in VASP. The learned potential PET-MAD ranked its faces and endings, and with D3 chose the arrangement, and but for magnetic metals and some other magnets set the film's thinning and inner displacements and each slab's far face, which DFT holds as they are. r²SCAN+rVV10 in our DFT code (PAW, 480 eV, dipole correction) relaxed up to 6 Å on each side of the interface, and the same atoms of each slab alone, for up to three pairs of endings. The values are those of the pair with the highest work of separation less the cost of its two cuts, which is the potential's less what the bare slabs gain in DFT.", "check_against_measurements": {"summary": "The works were compared with published values for 30 pairs. The 6 pairs of solid elements, whose values rest on estimated surface energies, were 0.27 J/m² off (root mean square), but the 24 of a metal on a carbide, nitride or boride, mostly measured as liquid drops and then raised by 28% (the median by which the solid metals' calculated surface energies exceed their liquids' measured surface tensions), were 1.3 J/m² too high on average, and their differences hardly beat predicting none (1.15 against 1.26 J/m²). The work functions of 41 faces, nearly all of elements, were 0.31 eV off, and 0.11 eV too low on average. Works between other compounds, and the distance, are unchecked. About a fifth of the library was added after this comparison: most of its magnets, ordered alloys and semimetals, every crystal of over 24 atoms, and those with Pr, Nd or a noble gas.", "properties": {"work of separation": {"bar": "missed, with an error in a change of 1.18 J/m², against a bar of 0.45 and 1.44 for predicting no change", "least_change_taken_as_resolved": "1.45 J/m²"}, "contact potential": {"bar": "missed, with an error in a change of 0.41 eV, against a bar of 0.30 and 0.82 for predicting no change", "least_change_taken_as_resolved": "0.45 eV"}}}, "warnings": ["Nothing tests how far the two crystals would react in time, or whether this interface could be grown. Other faces, endings or oxygen contents can give very different values."], "substrate": {"formula": "V3B4", "space_group": "Immm", "lattice_lengths_A": [2.967, 3.022, 13.148], "face": "(110)", "cells_in_the_ending": 1, "outer_planes_before_relaxing": "V₂B₂, VB₂ at 1.1 Å, V₂B₂ at 2.1 Å", "on_the_relaxed_bare_face": "each element's outermost atom lies at a depth of 0.0 Å for B and 0.1 Å for V", "bare_work_function_eV": 4.84}, "film": {"formula": "YSe", "space_group": "Fm-3m", "lattice_lengths_A": [5.742, 5.742, 5.742], "face": "(100)", "cells_in_the_ending": 1, "outer_planes_before_relaxing": "YSe, YSe at 2.9 Å", "on_the_relaxed_bare_face": "each element's outermost atom lies at a depth of 0.0 Å for Se and 0.5 Å for Y", "note": "The lattice lengths are the unstrained crystal's, and the bare levels the strained film's.", "bare_work_function_eV": 2.67}, "fit": "5 cells of YSe(100) on 3 of V₃B₄(110), with [031] along [3-3-1], in 83.5 Å² and 155 atoms; the film is strained by +2.4% and −1.0% in the plane and +0.1% along its normal", "values": {"work_of_separation_J_per_m2": 2.33, "shortest_distance_across_A": 2.41, "contact_potential_eV": -2.17}, "standard_errors": {}, "definitions": {"work_of_separation_J_per_m2": "The energy to part the interface into two relaxed slabs, with the film still strained.", "shortest_distance_across_A": "The shortest distance between an atom of the substrate and one of the film.", "contact_potential_eV": "The film's work function less the substrate's, on the bare faces that join."}, "search": ["the learned potential PET-MAD, with D3's dispersion, relaxed 32 placings of 2 pairs of endings, and has a work of separation of 2.39 J/m² for this one", "V₃B₄ ends, before relaxing and in one cell of its face, in V₂B₂, VB₂ at 1.1 Å, V₂B₂ at 2.1 Å", "YSe ends, before relaxing and in one cell of its face, in YSe, YSe at 2.9 Å"], "other_endings": ["in the same DFT with V₃B₄ ending in VB₂, V₂B₂ at 1.1 Å, VB₂ at 2.1 Å, which ranks 0.35 J/m² behind: contact potential −1.95 eV and work of separation 1.97 J/m², with a bare work function of 4.62 eV for V₃B₄ and Y–B nearest across (its joined cell's furthest atom, of Y, moved 1.12 Å)"], "bonding": "shortest distance across 2.41 Å (Y–B, the film's atom first); contacts within 1.17 times their covalent radii and 0.7 Å of both atoms' shortest: Y–B 14.4 per nm² at 2.41–3.20 Å, Se–V 4.8 per nm² at 2.72–2.94 Å, Y–V 7.2 per nm² at 2.94–3.33 Å", "structure": {"cell_A": [[6.353, 6.574, 0.0], [-6.353, 6.574, 0.0], [0.0, 0.0, 38.4]], "symbols": "V B B V V B B V B B V V B B V B B V V B B V B B V V B B V B B V V B B V B B V V B B V B B V V B B V B B V V B B V B B V V B B V B B V V B B V B B V V B B V B B V V B B V B B V V B B V B B V V B B V B B V V B B Y Se Y Se Y Se Y Se Y Se Y Se Y Se Y Se Y Se Y Se Y Se Y Se Y Se Y Se Y Se Y Se Y Se Y Se Y Se Y Se Y Se Y Se Y Se Y Se Y Se", "substrate_atoms": 105, "positions_from_the_learned_potential_A": [[-4.52, 6.57, 7.49], [-0.21, 12.32, 7.36], [1.91, 7.4, 7.35], [-1.3, 9.02, 8.42], [0.82, 10.7, 8.42], [-3.41, 4.75, 8.24], [0.83, 8.4, 8.24], [-2.3, 6.57, 9.48], [-4.4, 5.7, 9.44], [-0.17, 7.45, 9.44], [0.91, 9.05, 10.48], [-3.33, 4.1, 10.48], [0.9, 11.35, 10.49], [-1.21, 8.37, 10.49], [-4.36, 6.57, 11.56], [-0.13, 12.29, 11.55], [1.99, 7.44, 11.55], [-1.15, 9.05, 12.6], [0.96, 10.67, 12.59], [-3.28, 4.77, 12.59], [0.96, 8.37, 12.6], [-2.19, 6.57, 13.66], [-4.3, 5.71, 13.65], [-0.07, 7.43, 13.66], [1.02, 9.04, 14.72], [-3.22, 4.1, 14.72], [0.99, 11.37, 14.7], [-1.1, 8.37, 14.73], [-4.24, 6.59, 15.67], [-0.03, 12.31, 15.86], [2.09, 7.42, 15.88], [-1.0, 9.06, 16.84], [1.06, 10.71, 16.72], [-3.25, 4.72, 16.82], [1.08, 8.45, 16.83], [3.95, 6.57, 7.49], [1.91, 5.75, 7.36], [-2.33, 7.4, 7.35], [0.82, 2.45, 8.42], [2.94, 4.13, 8.42], [-1.29, 11.33, 8.24], [-3.41, 8.4, 8.24], [6.17, 6.57, 9.48], [4.07, 5.7, 9.44], [-4.4, 7.45, 9.44], [-3.33, 9.05, 10.48], [-1.21, 10.68, 10.48], [3.02, 4.78, 10.49], [0.9, 1.8, 10.49], [4.11, 6.57, 11.56], [1.99, 5.71, 11.55], [-2.24, 7.44, 11.55], [0.96, 2.47, 12.59], [3.08, 4.11, 12.59], [-1.16, 11.35, 12.59], [-3.28, 8.37, 12.58], [6.28, 6.58, 13.65], [4.16, 5.72, 13.67], [-4.3, 7.44, 13.64], [-3.21, 9.06, 14.67], [-1.12, 10.68, 14.71], [3.11, 4.79, 14.71], [1.0, 1.78, 14.7], [4.22, 6.57, 15.74], [2.09, 5.71, 15.88], [-2.12, 7.44, 15.85], [1.12, 2.51, 16.76], [3.16, 4.06, 16.78], [-1.1, 11.3, 16.77], [-3.21, 8.44, 16.67], [-0.28, 6.57, 7.49], [-2.33, 5.75, 7.36], [-0.21, 0.83, 7.35], [2.94, 9.02, 8.42], [-1.3, 4.13, 8.42], [0.82, 4.75, 8.24], [-1.29, 1.82, 8.24], [1.93, 6.57, 9.48], [-0.17, 5.7, 9.44], [4.07, 7.45, 9.44], [-1.21, 2.47, 10.48], [0.91, 4.1, 10.48], [-1.21, 4.78, 10.49], [3.02, 8.37, 10.49], [-0.12, 6.57, 11.56], [-2.24, 5.71, 11.55], [-0.13, 0.86, 11.55], [3.08, 9.04, 12.6], [-1.16, 4.1, 12.6], [0.95, 4.78, 12.59], [-1.16, 1.8, 12.6], [2.05, 6.57, 13.66], [-0.08, 5.71, 13.67], [4.17, 7.43, 13.67], [-1.1, 2.47, 14.71], [1.0, 4.09, 14.68], [-1.13, 4.79, 14.74], [3.12, 8.35, 14.72], [-0.03, 6.58, 15.72], [-2.16, 5.72, 15.9], [0.01, 0.86, 15.88], [3.23, 9.0, 16.75], [-1.08, 4.09, 16.87], [0.97, 4.72, 16.67], [-1.03, 1.86, 16.8], [-0.32, 2.07, 30.66], [-5.4, 6.01, 31.05], [-5.4, 6.01, 28.08], [-0.32, 2.07, 27.94], [-0.32, 2.07, 25.15], [-5.4, 6.02, 25.15], [-5.39, 5.98, 22.31], [-0.29, 2.06, 22.27], [-0.35, 2.0, 19.32], [-5.37, 5.98, 19.49], [-2.86, 7.33, 30.66], [-1.59, 4.7, 31.05], [-1.59, 4.7, 28.08], [-2.86, 7.33, 27.94], [-2.86, 7.33, 25.15], [-1.59, 4.7, 25.15], [-1.58, 4.68, 22.32], [-2.87, 7.31, 22.23], [-2.77, 6.79, 18.41], [-1.32, 4.64, 19.51], [-1.59, 11.27, 30.66], [-0.32, 8.64, 31.05], [-0.32, 8.64, 28.08], [-1.59, 11.27, 27.94], [-1.59, 11.27, 25.15], [-0.32, 8.65, 25.15], [-0.34, 8.65, 22.3], [-1.6, 11.28, 22.25], [-1.56, 11.32, 19.27], [-0.58, 8.58, 19.49], [2.22, 9.96, 30.66], [3.5, 7.33, 31.05], [3.49, 7.33, 28.08], [2.22, 9.96, 27.94], [2.23, 9.96, 25.15], [3.5, 7.33, 25.15], [3.49, 7.36, 22.35], [2.22, 9.95, 22.26], [2.22, 9.95, 19.34], [3.5, 7.38, 19.55], [0.95, 6.01, 30.66], [2.23, 3.38, 31.05], [2.22, 3.38, 28.08], [0.95, 6.01, 27.94], [0.96, 6.02, 25.15], [2.23, 3.39, 25.15], [2.23, 3.39, 22.21], [0.95, 6.02, 22.24], [1.13, 6.35, 18.5], [2.2, 3.47, 19.31]], "relaxed_positions_A": [[-4.52, 6.57, 7.49], [-0.21, 12.32, 7.36], [1.91, 7.4, 7.35], [-1.3, 9.02, 8.42], [0.82, 10.7, 8.42], [-3.41, 4.75, 8.24], [0.83, 8.4, 8.24], [-2.3, 6.57, 9.48], [-4.4, 5.7, 9.44], [-0.17, 7.45, 9.44], [0.91, 9.05, 10.48], [-3.33, 4.1, 10.48], [0.9, 11.35, 10.49], [-1.21, 8.37, 10.49], [-4.36, 6.57, 11.56], [-0.13, 12.29, 11.55], [1.99, 7.44, 11.55], [-1.15, 9.04, 12.6], [0.96, 10.68, 12.6], [-3.28, 4.77, 12.6], [0.96, 8.37, 12.6], [-2.19, 6.57, 13.67], [-4.31, 5.71, 13.66], [-0.08, 7.44, 13.67], [1.01, 9.04, 14.72], [-3.23, 4.11, 14.73], [0.98, 11.37, 14.72], [-1.11, 8.37, 14.73], [-4.26, 6.59, 15.7], [-0.03, 12.31, 15.89], [2.09, 7.42, 15.9], [-1.02, 9.07, 16.83], [1.05, 10.69, 16.76], [-3.27, 4.74, 16.85], [1.07, 8.44, 16.83], [3.95, 6.57, 7.49], [1.91, 5.75, 7.36], [-2.33, 7.4, 7.35], [0.82, 2.45, 8.42], [2.94, 4.13, 8.42], [-1.29, 11.33, 8.24], [-3.41, 8.4, 8.24], [6.17, 6.57, 9.48], [4.07, 5.7, 9.44], [-4.4, 7.45, 9.44], [-3.33, 9.05, 10.48], [-1.21, 10.68, 10.48], [3.02, 4.78, 10.49], [0.9, 1.8, 10.49], [4.11, 6.57, 11.56], [1.99, 5.71, 11.55], [-2.24, 7.44, 11.55], [0.96, 2.47, 12.59], [3.08, 4.11, 12.59], [-1.16, 11.35, 12.6], [-3.28, 8.37, 12.59], [6.28, 6.58, 13.67], [4.16, 5.71, 13.68], [-4.31, 7.44, 13.66], [-3.21, 9.06, 14.68], [-1.11, 10.67, 14.71], [3.1, 4.79, 14.72], [0.99, 1.78, 14.71], [4.21, 6.56, 15.76], [2.09, 5.71, 15.89], [-2.13, 7.44, 15.87], [1.09, 2.52, 16.78], [3.16, 4.06, 16.78], [-1.12, 11.3, 16.8], [-3.22, 8.44, 16.69], [-0.28, 6.57, 7.49], [-2.33, 5.75, 7.36], [-0.21, 0.83, 7.35], [2.94, 9.02, 8.42], [-1.3, 4.13, 8.42], [0.82, 4.75, 8.24], [-1.29, 1.82, 8.24], [1.93, 6.57, 9.48], [-0.17, 5.7, 9.44], [4.07, 7.45, 9.44], [-1.21, 2.47, 10.48], [0.91, 4.1, 10.48], [-1.21, 4.78, 10.49], [3.02, 8.37, 10.49], [-0.12, 6.57, 11.56], [-2.24, 5.71, 11.55], [-0.13, 0.86, 11.55], [3.08, 9.04, 12.6], [-1.16, 4.1, 12.61], [0.95, 4.78, 12.59], [-1.16, 1.8, 12.6], [2.04, 6.57, 13.67], [-0.09, 5.71, 13.67], [4.16, 7.44, 13.68], [-1.1, 2.47, 14.72], [0.99, 4.09, 14.69], [-1.14, 4.79, 14.76], [3.11, 8.35, 14.72], [-0.04, 6.58, 15.72], [-2.16, 5.72, 15.93], [-0.0, 0.86, 15.91], [3.2, 9.03, 16.75], [-1.1, 4.09, 16.88], [0.96, 4.71, 16.68], [-1.05, 1.87, 16.83], [-0.31, 2.06, 30.72], [-5.39, 6.0, 31.11], [-5.39, 6.0, 28.14], [-0.31, 2.06, 28.0], [-0.31, 2.06, 25.21], [-5.39, 6.0, 25.21], [-5.4, 5.99, 22.31], [-0.28, 2.06, 22.32], [-0.36, 2.0, 19.37], [-5.37, 6.01, 19.5], [-2.85, 7.32, 30.72], [-1.58, 4.69, 31.11], [-1.58, 4.69, 28.14], [-2.85, 7.32, 28.0], [-2.85, 7.32, 25.21], [-1.58, 4.69, 25.21], [-1.55, 4.66, 22.33], [-2.86, 7.31, 22.31], [-2.79, 6.88, 18.46], [-1.34, 4.68, 19.52], [-1.58, 11.26, 30.72], [-0.31, 8.63, 31.11], [-0.31, 8.63, 28.14], [-1.58, 11.26, 28.0], [-1.58, 11.26, 25.21], [-0.31, 8.63, 25.21], [-0.33, 8.64, 22.32], [-1.59, 11.27, 22.31], [-1.54, 11.27, 19.32], [-0.5, 8.56, 19.52], [2.23, 9.95, 30.72], [3.5, 7.32, 31.11], [3.5, 7.31, 28.14], [2.23, 9.94, 28.0], [2.23, 9.95, 25.21], [3.5, 7.32, 25.21], [3.53, 7.36, 22.36], [2.23, 9.96, 22.31], [2.28, 9.97, 19.37], [3.49, 7.32, 19.6], [0.96, 6.0, 30.72], [2.23, 3.37, 31.11], [2.23, 3.37, 28.14], [0.96, 6.0, 28.0], [0.96, 6.0, 25.21], [2.23, 3.37, 25.21], [2.24, 3.38, 22.2], [0.97, 6.02, 22.31], [1.12, 6.26, 18.54], [2.21, 3.44, 19.34]], "largest_force_eV_per_A": 0.025}, "run_times": ["structure search with the learned potential PET-MAD and D3 (155 atoms): 351 s on 16 vCPUs (AMD EPYC).", "r²SCAN+rVV10 relaxation of a slab in our DFT code, 5 runs (50 to 155 atoms): 53 to 292 s each on 16 vCPUs (Intel Xeon).", "r²SCAN+rVV10 single point of a slab in our DFT code, 5 runs (50 to 155 atoms): 34 to 631 s each on 16 vCPUs (Intel Xeon)."]}